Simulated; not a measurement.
{"formula": "VCl3", "space_group": "R-3", "property": "relaxed structure and ground state", "method": {"name": "MS2", "program": "VASP 6.6.1", "in_general": "The crystal is relaxed with density functional theory in VASP, a plane-wave PAW code, using MS2, a meta-GGA functional, with spin. DFT starts from a learned potential's guess (PET-MAD or PET-OMat) where that lies near the starting structure, and from the starting structure too where the guess goes far. A few collinear magnetic orders are tried wherever a moment survives, and the relaxation keeps the starting symmetry unless such an order lowers it. All this is at 0 K, for perfectly ordered crystals, without zero-point energy, spin–orbit coupling, a Hubbard U or long-range dispersion forces. VASP gives the energies, forces and stresses, and our own optimiser moves the atoms and the cell, with the stress corrected for the finite cutoff. In our tests, runs on one structure settled in states up to 0.17 eV per atom apart, and volumes were up to 8% too small."}, "caution": "Some of these results are doubtful; see the notes after them.", "values": {"volume_Å3_per_atom": 24.77, "density_g_per_cm3": 2.64, "formation_energy_eV_per_atom": -1.549, "band_gap_eV": 1.11, "least_direct_gap_eV": 1.19, "magnetic_order": "ferromagnetic", "net_spin_moment_μB_per_formula_unit": 2.0, "largest_atomic_spin_moment_μB": 1.71}, "structure": {"cell": {"a": 6.091, "c": 18.498}, "sites": [["V", "6c", 0, 0, 0.1667], ["Cl", "18f", 0, 0.3506, 0.4277]], "relaxed_in": "MS2", "starting_structure": "a measured one from the Crystallography Open Database", "before_relaxation": {"space_group": "R-3", "cell": {"a": 6.012, "c": 17.34}, "sites": [["V", "6c", 0, 0, 0.1667], ["Cl", "18f", 0, 0.3333, 0.422]]}}, "measured": ["Measured at an unlisted temperature: a = 6.012 Å and c = 17.340 Å (Klemm and Krose, Zeitschrift für anorganische und allgemeine Chemie 253, 218, 1947; COD 1536707). Cells that old were often given in kX units, and so may be 0.2% too short. The relaxed volume is 9.5% larger. In the measured cell, the relaxed fractional coordinates put every atom within 0.15 Å of its measured place."], "notes_on_the_results": {"notes": ["Relaxed VCl₃: space group R-3, 8 atoms in the primitive cell, 24.77 Å³ per atom, 2.64 g/cm³", "Neighbours: V has 6 Cl at 2.39 Å [VCl₆ octahedron, angles 85 to 92°]. Cl has 2 V at 2.39 Å (95° apart). The shortest V–V distance is 3.52 Å.", "The strongest bonds, judged by their lengths, form layers, and the shortest contact between those is Cl–Cl at 4.01 Å.", "DFT ends in this structure both from the starting structure and from a learned potential's guess.", "Formation energy: −1.549 eV per atom, from bcc V (space group Im-3m) and Cl₂ molecules.", "Magnetism: undecided, since the lowest states are too close to rank with confidence. One has opposed spins and no net moment, and the results here are for another, which is ferromagnetic, with a net moment of 2.00 μB per formula unit (μ₀M = 0.235 T). The moments within atomic spheres, whose radii are about 0.4 of each atom's shortest bond and so grow with it, are V 1.71 μB.", "This is the lowest state found from ten collinear starts. On the structure relaxed from parallel spins, rougher runs with fewer k-points give the states these energies in meV per V, by the share of V–V pairs that are opposed: parallel, 0; none at 3.52 Å, all at 6.18 Å and none at 7.03 Å, +0.3; 1/3 at 3.52 Å, none at 6.18 Å and all at 7.03 Å, +2.1; 1/3 at 3.52 Å, none at 6.18 Å and 2/3 at 7.03 Å, +2.2; all at 3.52 Å, all at 6.18 Å and all at 7.03 Å, +10.7. With each relaxed and with the full k-points, the best other state lies 0.1 meV per V higher. In the rougher runs, an opposed order at +2.8 meV per V has a gap in MS2 that is 0.23 eV wider than parallel spins'. The list leaves out further states, from +2.8 up.", "Band gap (MS2): 1.11 eV, indirect, from the zone-boundary point k = (0.5, 0, 0.5) to the zone-boundary point k = (0, 0, 1.5). Both edges belong to the majority spin. The least direct gap within one spin is 1.19 eV, at the zone-boundary point k = (0, 0, 1.5). Here k is in the reciprocal axes of the conventional cell."]}, "run_times": {"this_calculation": ["VASP, MS2 single point, 8 runs (light settings): from 2.3 min (8 atoms, 25 k-points, spin-polarised) to 8.7 min (16 atoms, 16 k-points, spin-polarised) on 4 vCPUs, summing to 34 min.", "VASP, MS2 single point, 5 runs (spin-polarised, light settings): from 3.4 min (16 atoms, 16 k-points) to 10 min (32 atoms, 8 k-points) on 16 vCPUs (AMD EPYC), summing to 35 min.", "The learned potential PET-OMat, finite-difference Hessian to precondition DFT's relaxation, 7 runs: from 10 s (8 atoms) to 14 s (32 atoms) on 4 vCPUs (AMD EPYC), summing to 75 s.", "VASP, MS2 relaxation, 5 runs (8 atoms, spin-polarised): from 12 min (100 k-points, 3 steps) to 31 min (4×4×4 k-mesh, 7 steps) on 16 vCPUs (AMD EPYC), summing to 85 min.", "VASP, MS2 relaxation, 2 runs (spin-polarised): 21 min (16 atoms, 64 k-points, 3 steps) and 3.9 h (32 atoms, 32 k-points, 4 steps) on 32 vCPUs (AMD EPYC).", "VASP, MS2 single point with band energies (8 atoms, 128 k-points, bands at 100 k-points, spin-polarised): 28 min on 16 vCPUs (AMD EPYC).", "Together these used 178 vCPU-hours."]}}